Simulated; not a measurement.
{"formula": "Sc5Mg2Pd2Pt", "space_group": "P4/mbm", "property": "orbital make-up of the electronic states", "method": {"name": "r²SCAN, with Löwdin's projections of the states", "program": "our DFT code", "known_error": "In our tests on 61 crystals, our DFT code and VASP agreed within 0.05 eV on a centre and 1 point on a share nine times in ten, but another choice of orbitals often changes a share by 10 to 60% of itself, and typically moves a centre by 0.1 eV, or by 0.3 for an early metal's d and 0.7 for a metal's p."}, "notes": ["Our DFT code projects the states on free atoms' orbitals, made orthogonal by Löwdin's method, and our own script averages over energy, so counts and shares are approximate.", "A shell's centre is the mean energy of the middle 80% of its filled states, over all its element's atoms, and its marks are the means around their 10% and 90% points. Its count includes its share of the bonds, so a formally empty shell has one too.", "Energies are from the Fermi level, and states are counted down to −12 eV, or −17 for Sc 3d. A shell may have gaps between its marks, so its centre is a mean and needn't be a level. Weight in a distant band can pull a mark far out, and the centre too.", "Densities of states are of both spins, and are converged to about 5%, except beside narrow peaks and in dips. Those at the Fermi level are averaged over about 0.1 eV, so beside a steep edge they take in its tail.", "The rest of the states lies in shells that aren't named, such as most elements' outer s, or in no orbital, as between the atoms. Most metals' empty p shells aren't projected on, so their neighbours' counts and shares take in part of that weight.", "The d shell of Sc is wide enough to take in part of the neighbours' states, so its weight in the filled states and at the Fermi level can be too high.", "These states are calculated without spin–orbit coupling, which would split Pt 5d."], "values": {"filled_shells": {"Sc 3d": {"electrons_per_atom": 1.9, "centre_eV": -1.81, "lower_mark_eV": -4.3, "upper_mark_eV": -0.2}, "Pd 4d": {"electrons_per_atom": 9.3, "centre_eV": -3.86, "lower_mark_eV": -4.5, "upper_mark_eV": -3.1}, "Pt 5d": {"electrons_per_atom": 9.0, "centre_eV": -3.9, "lower_mark_eV": -4.6, "upper_mark_eV": -2.9}}, "states_at_the_fermi_level_per_eV_per_atom": 0.68, "mean_states_per_eV_per_atom_in_ranges_from_the_fermi_level": {"−1.5 to 0 eV": 0.59, "−0.3 to 0 eV": 0.81, "0 to 0.3 eV": 0.58, "0 to 1.5 eV": 0.89}, "shares_at_the_fermi_level_percent": {"Sc 3d": 67, "Pd 4d": 2, "Pt 5d": 2, "the rest": 29}, "states_at_the_fermi_level_per_eV_per_atom_of_its_element": {"Sc 3d": 0.91, "Pd 4d": 0.071, "Pt 5d": 0.14}}, "structure": {"cell": {"a": 11.198, "c": 3.339}, "sites": [["Sc", "2c", 0, 0.5, 0.5], ["Sc", "8j", 0.0654, 0.1917, 0.5], ["Mg", "4g", 0.1754, 0.6754, 0], ["Pd", "4g", 0.3665, 0.8665, 0], ["Pt", "2a", 0, 0, 0]], "relaxed_in": "r²SCAN", "starting_structure": "a calculated one from the Alexandria database"}, "ground_state": {"method": "r²SCAN", "program": "our DFT code", "energy_above_hull_meV_per_atom": 41, "magnetic_order": "none"}, "notes_on_the_results": {"notes": ["Within 1.5 eV of the Fermi level the density of states, per eV and atom and averaged over about 0.1 eV, is highest (1.39) at +1.05 eV. Within 1.5 eV of the Fermi level it is lowest (0.40) at −0.65 eV."]}, "run_times": {"this_property": ["Our DFT code, r²SCAN single point with density of states (20 atoms, 176 k-points, 720-point k-mesh for the density of states): 32 s on 16 vCPUs (AMD EPYC)."]}}